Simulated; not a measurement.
{"molecule": "BH2(iPr)", "what": "The cross section and rate for the ionisation of isopropylborane by electrons, with its polarisability, in the gas", "formula": "C3H9B", "ligands": {"iPr": "isopropyl"}, "about": "Each species is calculated as one molecule in vacuum, in its lowest form found. Molecules are chosen to fill series, and some have never been made.", "series": ["The ions of MH2(iPr), in the gas", "The ions of B(iPr)X2, in the gas", "The ions of BH2X, in the gas", "The ions of BH₃₋ₙ(iPr)ₙ, in the gas"], "method": {"structure": "The lowest form found of the neutral, a singlet, from starts that the learned potential OrbMol-v2 proposed. It was relaxed in ωB97X-D3(BJ), in PySCF.", "cross_section": "The binary-encounter-Bethe (BEB) model of Kim and Rudd (Phys. Rev. A 50, 3954), a formula with no fitted constant, on the binding and kinetic energies of Hartree–Fock orbitals from PySCF 2.15.1. Those are in def2-TZVP. The level with the largest share (100%) of the orbital that ωB97X-D3(BJ)'s ion lacks is moved to ωB97M-V's vertical ionisation energy, as is any that lies above that, and the others keep Hartree–Fock's energies, which are often too deep. The rates depend strongly on those levels, so they're rougher than the peak. It's the total over all the ions that a collision gives, but leaves out excitation followed by autoionisation. Orbitals of like energies are listed together.", "on_G₀W₀'s_levels": "The same sum, on ωB97X-D3(BJ)'s orbitals in that basis, with their binding energies from PySCF's G₀W₀ (density-fitted, by analytic continuation), and with no level moved. Each estimates a band of the photoelectron spectrum, without spin–orbit coupling, though beyond about 20 eV a real band often breaks up into satellites. Levels that DFT puts deeper than 40 eV only keep DFT's energies, and are marked so. A level's make-up is Löwdin's, in the free atoms' orbitals.", "dipole_and_polarisability": "ωB97M-V without its VV10 term, in PySCF, with all electrons in x2c-TZVPPall and diffuse functions. The polarisability is the electronic part alone, from the dipole in small static fields."}, "checks_against_measurements": ["On 13 measured peak cross sections of main-group molecules (etchants, CO2 and halides of Si, Ga, Ge and Sn), BEB on Hartree–Fock's levels is off by a mean of 1.54 Å² (20.6%), and it misses the limits that were set beforehand (20% in values, 50% in their differences, and 85% of those with the right sign). Its mean signed error is -9.8%, and its largest is 3.71 Å². Its differences between related molecules are 38% off, and 10 of the 11 that are clearly not zero have the right sign. On those 13, BEB on G₀W₀'s levels is off by 22.7%, and misses the limits too. On 7 more (alcohols, oxides of nitrogen and C2H2), which are too few to judge, the two are off by 12.5% and 20.6%, or 16.1% and 19.5% with a rough value for SiMe4.", "The rates, and the cross sections away from the peak, aren't checked.", "On 240 measured photoelectron bands up to 20 eV, of 50 small closed-shell molecules with no metal (matched in order), G₀W₀ is off by a mean of 0.24 eV (1.6%) and at most 1.0 eV, which passes the limit of 3% that was set beforehand. On 58 measured first bands of closed shells, many with heavy atoms, G₀W₀ is off by a mean of 0.15 eV (1.3%) and at most 0.5 eV, which passes the limit of 3% that was set beforehand. Radicals' aren't checked.", "On 16 measured polarisabilities (of hydrides, halides, three metallocenes and OsO4), ωB97M-V is off by a mean of 0.31 Å³ (3.6%), which passes the limit of 6% that was set beforehand, as do its trends. It had no case like this one, so this counts as unchecked."], "vertical_ionisation_energy_eV": {"ωB97M-V": 10.72, "PBE0-D3(BJ)": 10.48, "r²SCAN-D4": 10.31, "B2GP-PLYP-D3(BJ)": 10.73, "CCSD(T)": 10.89}, "Hartree–Fock_orbitals_[binding_eV,kinetic_eV,electrons]": [[11.7, 31.0, 2, "moved to the ionisation energy"], [12.4, 28.0, 2], [13.0, 30.0, 2], [13.3, 27.9, 2], [14.5, 26.6, 2], [15.5, 25.1, 4], [16.5, 24.7, 2], [18.1, 25.4, 2], [22.2, 33.0, 2], [25.2, 34.7, 2], [28.7, 34.4, 2], [206.7, 296.7, 2], [305.2, 435.9, 6]], "BEB_cross_section_Å²": {"12 eV": 0.146, "15 eV": 1.01, "20 eV": 3.46, "30 eV": 7.16, "50 eV": 10.2, "70 eV": 10.8, "100 eV": 10.5, "200 eV": 8.2, "500 eV": 4.75, "1000 eV": 2.87}, "its_peak": {"eV": 73, "Å²": 10.8}, "BEB_rate_coefficient_for_Maxwellian_electrons_m³_per_s": {"kT = 2 eV": {"value": 1.5e-16, "with_the_methods'_highest_and_lowest_ionisation_energies": [1.4e-16, 1.7e-16]}, "kT = 3 eV": {"value": 1.5e-15, "with_the_methods'_highest_and_lowest_ionisation_energies": [1.5e-15, 1.7e-15]}, "kT = 5 eV": {"value": 1.2e-14, "with_the_methods'_highest_and_lowest_ionisation_energies": [1.2e-14, 1.2e-14]}, "kT = 10 eV": {"value": 6.9e-14, "with_the_methods'_highest_and_lowest_ionisation_energies": [6.9e-14, 7.1e-14]}}, "on_G₀W₀'s_levels": {"G₀W₀_levels_[binding_eV,kinetic_eV,electrons,make-up]": [[11.1, 31.8, 2, "48% C 2p, 30% H 1s"], [11.8, 27.7, 2, "36% H 1s, 33% C 2p"], [12.6, 29.8, 4, "55% C 2p, 36% H 1s"], [13.8, 27.2, 2, "58% C 2p, 38% H 1s"], [14.7, 25.6, 4, "51% C 2p, 32% H 1s"], [15.6, 25.5, 2, "66% C 2p, 26% H 1s"], [16.8, 26.0, 2, "35% C 2p, 34% H 1s"], [20.0, 33.7, 2, "30% H 1s, 30% C 2s"], [22.4, 35.7, 2, "48% C 2s, 34% H 1s"], [25.0, 35.1, 2, "61% C 2s, 22% H 1s"], [186.3, 296.2, 2, "99% B 1s", "DFT's"], [279.3, 435.5, 6, "99% C 1s", "DFT's"]], "BEB_cross_section_Å²": {"12 eV": 0.11, "15 eV": 1.21, "20 eV": 3.99, "30 eV": 8.03, "50 eV": 11.1, "70 eV": 11.7, "100 eV": 11.3, "200 eV": 8.77, "500 eV": 5.06, "1000 eV": 3.05}, "its_peak": {"eV": 71, "Å²": 11.7}, "BEB_rate_coefficient_for_Maxwellian_electrons_m³_per_s": {"kT = 2 eV": 1.7e-16, "kT = 3 eV": 1.8e-15, "kT = 5 eV": 1.4e-14, "kT = 10 eV": 7.8e-14}, "agreement": "Its first level, at 11.08 eV, is 3% above ωB97M-V's vertical ionisation energy. Its peak is 8% above that on Hartree–Fock's levels, and its rate at kT = 3 eV is 15% above theirs."}, "in_ωB97M-V": {"dipole_moment_D": 0.61, "mean_polarisability_Å³": 8.11}, "atoms_in_ωB97X-D3(BJ)_Å": "B 0.000 0.000 0.000; H -0.487 -1.039 0.361; H 0.383 0.775 0.836; C 1.063 1.443 -1.910; C 0.029 0.382 -1.511; C -0.012 -0.794 -2.495; H 0.893 1.810 -2.935; H 2.082 1.023 -1.878; H 1.040 2.307 -1.228; H -0.979 0.873 -1.536; H 0.950 -1.334 -2.495; H -0.194 -0.453 -3.528; H -0.798 -1.518 -2.230", "run_times": ["ωB97X-D3(BJ) relaxations of a neutral species, with its vibrations, and its single points in four functionals and with spin–orbit coupling, and its ions at that structure, its Hartree–Fock orbitals and its dipole in small fields, in PySCF (13 atoms): 229 s on 4 vCPUs (AMD EPYC).", "ωB97X-D3(BJ) single points of a neutral and its cation, with the neutral's Hartree–Fock orbitals and G0W0 levels, in PySCF (13 atoms): 25 s on 4 vCPUs (AMD EPYC)."]}